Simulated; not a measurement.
{"formula": "Ni15Al4Sb", "space_group": "P4/mmm", "property": "magnetic ground state among collinear orders", "method": {"name": "r²SCAN", "program": "dft", "known_error": "On metals of V to Ni other than oxides and halides in our tests, it told rightly whether a magnet has a net moment or is an antiferromagnet in 82 of 96, made strong magnets' net moments 14% too large on average, and gave moments to 13 of 22 that have no magnetic order. Its competing phases and elements may have used any of our builds. Put on one zero, their energies agreed within 0.13 meV per atom in nine of ten, but about one magnetic run in fifty ended in another state."}, "notes": ["The moments are spins alone, and a site's is that within a sphere whose radius is about 0.4 of its atom's shortest bond.", "A label such as Ni2 counts that element's sites, in the structure's order.", "The values with spin–orbit coupling rest on a further run, with no atom moved and the spins started along c. All the others leave it out.", "Plain r²SCAN's moments in the antiferromagnetic metals that we tested were about right where the measured ones are large, but 1 to 2 μB too high where those are about 2 μB or less. Plain r²SCAN also gives moments, small or large, to many metals that have no magnetic order."], "caution": "Some of these results are doubtful; see the notes after them.", "values": {"magnetic_order": "antiferromagnetic", "kind_of_order_is_decided_in_this_method": false, "net_moment_μB_per_formula_unit": 0.0, "site_moments_μB": {"Ni2": [0.35, -0.35], "Ni3": [0.35, -0.35], "Ni4": [0.38, -0.38], "Ni5": [0.23, -0.23], "Ni6": [0.36, -0.36], "Al2": [0.03, -0.03]}, "with_spin_orbit": {"sizes_of_spin_moments_μB": {"Ni": {"from": 0.0, "to": 0.37}}}, "without_it_on_the_same_k_points": {"sizes_of_spin_moments_μB": {"Ni": {"from": 0.0, "to": 0.38}}}, "list_of_orders": [{"order": "the ground state's order (spins opposed in none of the Ni4–Ni4 pairs at 3.48 Å, none of the Ni3–Ni4 pairs at 3.49 Å and all of the Ni5–Ni5 pairs at 3.81 Å)", "energy_meV_per_magnetic_atom": -1.3}, {"order": "parallel spins", "energy_meV_per_magnetic_atom": 0}, {"order": "spins opposed in all of the Ni4–Ni4 pairs at 3.48 Å, none of the Ni3–Ni4 pairs at 3.49 Å and all of the Ni5–Ni5 pairs at 3.81 Å (0.3 μB on only 6/7 of the Ni)", "energy_meV_per_magnetic_atom": 3.1}]}, "structure": {"cell": {"a": 3.569, "c": 17.719}, "sites": [["Ni", "1a", 0, 0, 0], ["Ni", "2e", 0, 0.5, 0.5], ["Ni", "2g", 0, 0, 0.205], ["Ni", "2g", 0, 0, 0.4018], ["Ni", "4i", 0, 0.5, 0.1076], ["Ni", "4i", 0, 0.5, 0.304], ["Al", "2h", 0.5, 0.5, 0.2068], ["Al", "2h", 0.5, 0.5, 0.4021], ["Sb", "1c", 0.5, 0.5, 0]], "relaxed_in": "r²SCAN", "starting_structure": "a calculated one from the Materials Project"}, "ground_state": {"method": "r²SCAN", "program": "dft", "energy_above_hull_meV_per_atom": 7}, "notes_on_the_results": {"notes": ["By their coarse meshes of k-points, the list's energies can be several meV off.", "The magnetic order is undecided, since the lowest states are too close to rank with confidence. One of them has a net moment of 3.4 μB per formula unit, and the values are for another. Spins are parallel out to 3.57 Å, and opposed in all of the Ni5–Ni5 pairs at 3.81 Å and in none of the Ni2–Ni6 pairs at 4.29 Å. DFT often gives a metal weak moments that the real one lacks, so this one's may not be real.", "This is the lowest state found from 67 collinear starts. The list's distances and energies, per magnetic atom, are from rougher runs with fewer k-points, on the structure relaxed from parallel spins. With the full k-points, and relaxed only where that promised a gain, this state lies 1.1 meV per magnetic atom below parallel spins. Relaxing this order promised next to no gain, so its structure is the one to which the parallel start relaxed. The list leaves out further states, from +4.6 up. The atoms that count as magnetic here are 93% of the Ni."]}}